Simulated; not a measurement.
{"material": "amorphous SiO₂/largely crystalline HfO₂ with an oxide layer of 50% Mg and 50% Tm, at 3.6×10¹⁴ cations/cm²", "family": "thinner and thicker dipole layers between amorphous silica and largely crystalline hafnia", "design": {"dopant": "Mg", "codopant": "Tm", "share": 50, "cations": 4}, "added_cations_1e14_per_cm2": {"Mg": 1.81, "Tm": 1.81}, "method": "Learned potentials made this structure. NEP89 quenched the two films, and PET-MAD relaxed them, and then, with every mass set to 25 u, melted the middle of the stack at 5000 K, held it at 3200 K for 4.5 ps, cooled it to 1400 K in 9 ps and then to 100 K, and relaxed it. r²SCAN in our DFT code at 500 eV (PAW, Γ point, dipole correction) then relaxed it for up to 12 steps, towards 0.12 eV/Å. Atoms tagged 0 stayed where the potentials put them, and those tagged 2 moved as one body. The undoped stacks' and crystalline oxides' values were calculated beforehand in our DFT code, with the same PAW files. A threshold shift is the vacuum step of a blank, which is the same stack with a layer of HfO₂, less this stack's. The learned potential is poor for open 4f shells, so it melted Lu in place of Tm, and only the DFT relaxation tells the two apart. There Tm is trivalent, with its 4f electrons held in the core, so their levels are left out of the gap. The blank's layer has as many cations as this one. What HSE06 adds to the blank is taken from a blank with eight. No cell was tested for whether bonds still join the silica to the hafnia.", "check_against_measurements": "At this dose the method failed its check. With La, Al and Y, mean shifts from the blank were 0.165 V off, where predicting no shift gives 0.166, though the three came out in the measured order. From the stack with no layer, which wasn't the check's zero, they were 0.05 V off. The measured values were interpolated or scaled from other doses, and the other elements and quantities are unchecked at this one. Measured with Mg alone, in other stacks: −0.2 V (Ritzenthaler et al., ICICDT 2015) and −0.5 V (Sato et al., VLSI Symposium 2008), both at unknown doses. No measured shift was compared for Tm.", "limits": "There is no silicon channel, gate metal or fixed charge, and the layer was put at the interface by hand. The potentials have no explicit long-range electrostatics. PET-MAD's energies favour large dipoles more than r²SCAN's do, so it probably exaggerates differences between layers. The slab's free faces can set its gap. The melt's height is fixed by an assumed volume for each oxide, which the added thickness mostly repeats.", "note": "This is one small glass. Its step scatters from glass to glass by 0.6 to 1.2 V, depending on the layer, so only the mean of many is a prediction. A state's shares are as our DFT code divides it among the atoms, and another division would give other shares.", "caution": "Some of these results are doubtful; see the notes after them.", "zero_of_the_shifts": "The blank only adds HfO₂ to HfO₂, which should shift nothing, yet its vacuum step lies 0.21 ± 0.05 V from that of the stack with no layer, for an unknown cause. So the zero of these shifts is unsure by about that much, and those from the blank were mostly more negative than the measured ones.", "threshold_shift_of_all_cells_V": {"mean": -0.26, "standard_error": 0.084, "cells": 127, "mean_from_the_stack_with_no_layer": -0.047}, "r2SCAN": {"vacuum_step_hafnia_less_silica_eV": -1.522, "slab_gap_eV": 4.043, "highest_filled_state_shares": {"O": 0.94, "Si": 0.0, "Hf": 0.05, "Tm": 0.0, "Mg": 0.0}, "lowest_empty_state_shares": {"O": 0.4, "Si": 0.0, "Hf": 0.6, "Tm": 0.0, "Mg": 0.0}, "threshold_shift_V": -0.356, "largest_force_left_eV_per_angstrom": 0.18, "dopants": {"Mg": {"effective_coordination_number": 4.44, "oxygen_bond_angstrom": 2.106, "share_of_its_oxygens_on_Si": 0.88, "share_of_its_oxygens_on_Hf": 0.75}, "Tm": {"effective_coordination_number": 4.49, "oxygen_bond_angstrom": 2.184, "share_of_its_oxygens_on_Si": 0.7, "share_of_its_oxygens_on_Hf": 0.5}}, "Si_O_Si_bridges": 37, "oxygens_on_one_Si": 22, "O_O_bonds": 0}, "structure_from_the_learned_potentials": {"cell_angstrom": [10.5, 10.5, 28.0], "elements": "O Si Si O O Si Si O O Si O O O O O O Si Si O O O O O Si O O O O O Si O O Si Si Si O O O O O Si O Si O O Si O Si O O O O O O Si Si Si O Si O Si O O O O O Si Si Si O O O O O Hf O O O O O Hf O Hf O Hf O O O O Hf O O O O O Hf O Hf Hf O Hf O O Hf Hf O O O O Hf O O Hf O O Hf Hf O Hf Hf O Hf Hf O O O Hf O O O O Hf O Hf O O Hf Hf O O O O O O O Tm O O Tm Mg Mg O O", "tags": "100010010110110111110011000011111010011100101100100110011100101100100111222212212121221211222221122221211212112212211212111111212112211222111111111111111", "positions_angstrom": [[2.171, 4.603, 10.314], [0.858, 0.258, 6.746], [0.683, 7.931, 6.398], [0.767, 7.976, 8.028], [5.654, 6.035, 13.372], [5.648, 7.048, 6.652], [1.409, 3.101, 6.811], [10.159, 8.533, 12.97], [6.904, 7.275, 5.6], [3.478, 1.099, 11.796], [2.501, 10.33, 12.147], [8.52, 2.298, 8.273], [4.948, 0.617, 11.279], [7.397, 4.198, 14.222], [2.857, 6.079, 8.118], [4.224, 2.411, 17.724], [2.691, 8.838, 11.555], [6.647, 3.144, 15.209], [1.906, 7.492, 12.207], [2.215, 8.814, 10.025], [10.346, 3.455, 6.553], [1.143, 9.414, 5.864], [1.526, 9.65, 16.166], [8.86, 5.358, 10.817], [4.306, 6.373, 5.996], [8.108, 4.556, 7.052], [7.948, 8.412, 7.685], [8.141, 2.042, 5.8], [7.73, 5.548, 11.949], [7.94, 2.826, 9.701], [0.542, 8.246, 19.025], [4.176, 8.384, 11.964], [2.998, 8.883, 16.141], [8.178, 8.204, 6.064], [6.475, 0.231, 10.926], [1.36, 10.481, 8.269], [1.685, 6.778, 5.87], [2.751, 1.883, 10.571], [6.516, 9.572, 9.706], [1.087, 3.431, 14.603], [8.206, 0.493, 6.354], [6.148, 6.028, 7.801], [7.202, 5.634, 13.49], [6.993, 0.261, 7.448], [0.294, 6.047, 13.797], [0.375, 2.504, 15.712], [1.627, 2.932, 8.398], [8.802, 3.104, 6.877], [10.082, 9.378, 10.009], [5.395, 8.51, 7.382], [6.852, 3.969, 9.303], [9.066, 3.748, 10.549], [4.34, 6.084, 10.471], [9.749, 0.4, 6.868], [2.838, 5.842, 6.524], [2.608, 3.155, 9.631], [8.167, 7.791, 15.501], [6.814, 7.591, 16.367], [6.639, 9.308, 8.117], [1.596, 1.596, 6.178], [0.348, 7.081, 12.637], [2.412, 4.269, 6.238], [7.316, 9.992, 12.065], [7.273, 1.597, 10.483], [9.667, 7.594, 5.874], [8.064, 9.692, 5.359], [3.419, 5.3, 9.434], [0.899, 9.18, 9.119], [7.376, 5.182, 8.369], [8.355, 6.027, 9.399], [9.986, 6.497, 11.295], [4.0, 3.804, 9.013], [4.561, 6.539, 20.83], [4.231, 8.288, 22.641], [3.082, 10.039, 22.215], [7.04, 4.789, 22.594], [7.094, 1.593, 14.986], [9.484, 8.292, 22.638], [7.082, 10.042, 20.635], [9.968, 4.767, 19.034], [0.419, 1.289, 21.108], [9.594, 10.211, 17.509], [5.675, 4.788, 21.116], [8.317, 1.718, 18.398], [3.085, 3.038, 22.212], [1.788, 4.794, 22.591], [3.067, 8.526, 17.795], [7.088, 6.533, 20.633], [3.157, 4.631, 16.063], [7.812, 10.076, 18.736], [4.558, 3.039, 20.822], [4.557, 10.041, 20.83], [9.81, 6.542, 20.825], [1.786, 1.289, 22.581], [9.483, 4.794, 22.641], [8.132, 3.753, 18.558], [0.663, 1.319, 19.067], [8.338, 6.539, 22.218], [5.673, 1.291, 21.119], [9.481, 1.285, 22.636], [8.337, 3.04, 22.223], [4.36, 9.835, 15.99], [1.833, 3.043, 20.628], [2.388, 2.506, 18.557], [4.759, 10.274, 18.078], [7.089, 3.039, 20.637], [5.055, 3.371, 15.137], [9.809, 3.043, 20.832], [1.562, 2.302, 16.784], [9.821, 6.703, 18.163], [9.803, 10.039, 20.82], [7.042, 8.288, 22.587], [2.82, 6.506, 18.611], [1.833, 10.036, 20.628], [1.837, 6.538, 20.628], [4.762, 4.201, 17.28], [6.593, 6.822, 18.246], [4.228, 1.293, 22.64], [3.124, 3.46, 14.384], [3.085, 6.538, 22.216], [8.152, 5.66, 17.646], [4.043, 6.447, 12.386], [1.118, 10.026, 18.234], [4.634, 6.338, 17.72], [2.942, 0.492, 18.482], [10.243, 1.07, 15.165], [0.424, 4.793, 21.114], [6.802, 10.407, 17.054], [1.79, 8.291, 22.585], [3.074, 4.525, 18.73], [1.256, 6.272, 17.438], [8.336, 10.038, 22.217], [7.039, 1.293, 22.596], [8.581, 1.174, 16.433], [5.729, 8.625, 18.955], [4.23, 4.785, 22.635], [0.423, 8.292, 21.11], [5.671, 8.29, 21.116], [9.632, 7.492, 16.192], [5.897, 0.948, 19.122], [6.178, 4.734, 18.951], [8.306, 8.08, 18.716], [2.902, 7.659, 15.12], [2.957, 5.106, 13.388], [8.013, 6.854, 14.159], [8.773, 8.677, 11.375], [9.499, 3.035, 16.455], [6.841, 3.518, 16.802], [1.659, 5.972, 15.344], [10.322, 9.538, 14.993], [6.308, 10.114, 15.188], [3.579, 2.011, 13.092], [8.241, 9.377, 15.029]]}, "structure_after_r2SCAN": {"cell_angstrom": [10.5, 10.5, 28.0], "elements": "O Si Si O O Si Si O O Si O O O O O O Si Si O O O O O Si O O O O O Si O O Si Si Si O O O O O Si O Si O O Si O Si O O O O O O Si Si Si O Si O Si O O O O O Si Si Si O O O O O Hf O O O O O Hf O Hf O Hf O O O O Hf O O O O O Hf O Hf Hf O Hf O O Hf Hf O O O O Hf O O Hf O O Hf Hf O Hf Hf O Hf Hf O O O Hf O O O O Hf O Hf O O Hf Hf O O O O O O O Tm O O Tm Mg Mg O O", "tags": "100010010110110111110011000011111010011100101100100110011100101100100111222212212121221211222221122221211212112212211212111111212112211222111111111111111", "positions_angstrom": [[2.086, 4.68, 10.277], [0.858, 0.258, 6.746], [0.683, 7.931, 6.398], [0.767, 7.976, 8.028], [5.963, 6.168, 13.352], [5.648, 7.048, 6.652], [1.409, 3.101, 6.811], [10.561, 8.499, 12.71], [6.904, 7.275, 5.6], [3.504, 1.046, 11.706], [2.539, 10.253, 12.014], [8.52, 2.298, 8.273], [4.925, 0.654, 11.0], [7.874, 4.344, 13.898], [2.857, 6.079, 8.118], [4.712, 2.206, 17.129], [2.875, 8.797, 11.369], [7.16, 3.131, 14.734], [2.174, 7.382, 11.962], [2.298, 8.808, 9.886], [10.346, 3.455, 6.553], [1.143, 9.414, 5.864], [2.038, 9.452, 15.581], [9.02, 5.397, 10.607], [4.306, 6.373, 5.996], [8.108, 4.556, 7.052], [7.948, 8.412, 7.685], [8.141, 2.042, 5.8], [7.805, 5.727, 11.623], [7.966, 2.836, 9.699], [1.044, 8.089, 18.506], [4.382, 8.474, 11.798], [3.504, 8.67, 15.528], [8.178, 8.204, 6.064], [6.477, 0.241, 10.892], [1.36, 10.481, 8.269], [1.685, 6.778, 5.87], [2.678, 1.994, 10.68], [6.628, 9.559, 9.727], [1.423, 3.553, 14.326], [8.206, 0.493, 6.354], [6.148, 6.028, 7.801], [7.497, 5.767, 13.215], [6.993, 0.261, 7.448], [0.502, 5.92, 13.417], [0.805, 2.46, 15.329], [1.627, 2.932, 8.398], [8.802, 3.104, 6.877], [10.101, 9.329, 10.056], [5.395, 8.51, 7.382], [6.852, 3.969, 9.303], [9.134, 3.762, 10.48], [4.344, 6.117, 10.524], [9.749, 0.4, 6.868], [2.838, 5.842, 6.524], [2.559, 3.22, 9.662], [8.727, 7.809, 15.076], [7.41, 7.489, 15.937], [6.639, 9.308, 8.117], [1.596, 1.596, 6.178], [0.613, 7.002, 12.316], [2.412, 4.269, 6.238], [7.173, 10.019, 12.177], [7.354, 1.588, 10.521], [9.667, 7.594, 5.874], [8.064, 9.692, 5.359], [3.406, 5.357, 9.487], [0.899, 9.18, 9.119], [7.376, 5.182, 8.369], [8.491, 6.016, 9.201], [10.163, 6.512, 11.034], [3.979, 3.84, 9.1], [5.053, 6.336, 20.307], [4.723, 8.085, 22.118], [3.574, 9.836, 21.692], [7.532, 4.586, 22.071], [7.649, 1.622, 14.39], [9.976, 8.089, 22.115], [7.575, 9.839, 20.112], [10.485, 4.564, 18.553], [0.911, 1.086, 20.585], [10.07, 10.029, 16.969], [6.168, 4.585, 20.593], [8.757, 1.464, 17.923], [3.578, 2.835, 21.689], [2.28, 4.591, 22.068], [3.583, 8.275, 17.157], [7.58, 6.33, 20.11], [3.621, 4.593, 15.776], [8.219, 9.874, 18.198], [5.051, 2.836, 20.298], [5.049, 9.838, 20.307], [10.302, 6.339, 20.302], [2.278, 1.086, 22.058], [9.975, 4.591, 22.118], [8.697, 3.525, 18.052], [1.182, 1.134, 18.513], [8.831, 6.336, 21.695], [6.166, 1.088, 20.596], [9.973, 1.082, 22.113], [8.829, 2.837, 21.7], [4.833, 9.632, 15.347], [2.325, 2.84, 20.105], [2.922, 2.283, 18.045], [5.256, 10.078, 17.433], [7.581, 2.836, 20.113], [5.564, 3.373, 14.677], [10.301, 2.84, 20.309], [2.135, 2.172, 16.214], [10.313, 6.519, 17.718], [10.295, 9.836, 20.297], [7.534, 8.086, 22.063], [3.362, 6.259, 18.089], [2.325, 9.833, 20.104], [2.33, 6.335, 20.105], [5.312, 4.026, 16.857], [7.133, 6.632, 17.766], [4.72, 1.09, 22.117], [3.53, 3.347, 14.21], [3.577, 6.335, 21.693], [8.669, 5.455, 17.169], [4.263, 6.57, 12.486], [1.584, 9.829, 17.67], [5.198, 6.157, 17.241], [3.435, 0.266, 17.903], [10.717, 1.066, 14.68], [0.916, 4.59, 20.59], [7.247, 10.305, 16.426], [2.282, 8.088, 22.062], [3.652, 4.305, 18.325], [1.722, 6.058, 17.022], [8.829, 9.835, 21.694], [7.531, 1.09, 22.072], [9.014, 0.992, 15.934], [6.26, 8.476, 18.396], [4.722, 4.582, 22.112], [0.915, 8.089, 20.587], [6.163, 8.087, 20.593], [10.14, 7.319, 15.734], [6.345, 0.708, 18.581], [6.695, 4.526, 18.464], [8.821, 7.893, 18.268], [3.389, 7.43, 14.484], [3.308, 4.94, 13.13], [8.412, 7.068, 13.608], [8.82, 8.64, 11.51], [9.971, 2.882, 16.178], [7.359, 3.316, 16.348], [1.924, 5.769, 14.909], [10.924, 9.595, 14.4], [6.808, 10.164, 14.353], [3.81, 1.727, 13.106], [8.829, 9.397, 14.582]]}, "notes_on_the_results": {"known_limit": "Where our DFT code holds a lanthanide's 4f shell in the core, it uses pslibrary's PAW files with an added f projector. That projector was set by agreement with VASP, so a repeat in VASP isn't wholly independent. "}, "run_times": ["melt and quench of 2 cells with the learned potential PET-MAD, 64 runs (153 atoms): 1,889 to 3,567 s each on 4 vCPUs (AMD EPYC, Intel Xeon).", "r²SCAN relaxation in our DFT code, 128 runs (153 atoms): 100 to 646 s each on 16 vCPUs (AMD EPYC, Intel Xeon).", "HSE06 single point in our DFT code, 4 runs (153 atoms): 414 to 759 s each on 16 vCPUs (AMD EPYC)."]}